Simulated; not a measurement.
{"step": "Me-amd* → CH3NC(CH2)NCH3* + H*", "abbreviations": {"Me-amd": "N,N'-dimethylacetamidinate, C4H9N2"}, "face": "NiSi₂(111)", "about": "Part of a network of reactions for the thermal atomic layer deposition of NiSi2 on itself. The slab was cut from the crystal at rev-vdW-DF2's lattice (a = 5.437 Å), and is 10.9 Å thick, with its lowest 50% of atoms held and Si outermost. In rev-vdW-DF2 it had the lowest surface energy of 18 endings of 9 low-index faces that aren't polar, each in its smallest cell, at chemical potentials midway between those of the film's equilibria with its two neighbouring solids. In rev-vdW-DF2's tests of this slab with Cl, CO and an adatom, a finer k-mesh than the energies' moved an energy of adsorption by up to 0.02 eV (2.5%), a wider cell (where the site was the same) by 0.009 eV (1.1%), and more held layers by 0.01 eV (1.2%), where the percentages are of those energies' mean size.", "method": "Plane-wave PAW DFT in our DFT code. rev-vdW-DF2 made the structures and vibrations, from starts that learned potentials proposed, and r²SCAN+rVV10, optB88-vdW and RPBE are single points on those structures. optB88-vdW is close kin to rev-vdW-DF2, so their agreement shows little, and RPBE has no dispersion, so it binds large fragments too weakly. A star marks what is adsorbed. Each fragment is alone in its cell on a clean face, where a film that grows is crowded and rough. Energies are electronic, with no zero-point energy unless they say so. The slab is Ni36Si72, with its lowest 54 atoms held, in a cell of 1.15 nm² by 27.5 Å, with a dipole correction. Its k-mesh is 2×2 shifted for structures and 3×3 shifted for energies, which are extrapolated from a Gaussian smearing of 0.2 eV. Each energy had a search for lower electronic states. rev-vdW-DF2's also tested for a magnet, and the other methods have spin only where it found one. Wavenumbers are with the slab held still, so by the reduced mass the stretch of a bond to one of its atoms is too low, by up to about half where that atom is much the lighter. Reactants and products are each at their lowest found, and apart, from runs that aren't among those timed here. Atoms count as bonded within 1.22 times the sum of their covalent radii plus 0.1 Å, and hollows of different stacking aren't told apart.", "search": "The learned potential PET-MAD began 18 scans and 40 guesses with the bonds half made, and refined the lowest, which it also tried at 24 other places. Another learned potential climbed from 32 copies of the lowest tops. DFT tried 4 of the lowest paths, and a lower one may exist. Moves between sites and conformers are taken to be faster than the step. One calculator jumped between all these structures, which is the likely cause of any warning on its trajectory's energy.", "known_errors": ["Against 15 barriers of small molecules on Ru, Rh, Ir and NiAl, derived from measurements (three are those of functionals that match molecular beams, one of them RPBE), the mean absolute error was 0.41 eV (46% of the mean size) in rev-vdW-DF2, 0.50 (55%) in r²SCAN+rVV10, 0.35 (39%) in optB88-vdW and 0.16 (18%) in RPBE. On average rev-vdW-DF2 put the 7 from the gas 0.56 eV (77%) too low, the 5 splittings on the surface 0.29 eV (31%) too low and the 3 recombinations 0.28 eV (22%) too high. In rev-vdW-DF2, 29 differences between them of over 0.2 eV (0.87 on average) were 58% off, and 86% had the right sign. So rev-vdW-DF2 missed our pass mark (0.2 eV and 25%, with differences under 50% off and 85% right in sign). RPBE met it. Trends between faces are barely tested. No measured case had a halogen, a precursor or a large ligand, or was on Mo or a silicide.", "A random 162 steps were searched again on PET-MAD alone, about three times as hard and from another seed. In rev-vdW-DF2 its top was over 0.1 eV lower (about 14% of a typical barrier) in 24, and that much higher in 11. Only 10 of the lower ones were converged saddles that lead to the products, and those were at most 0.5 eV lower.", "As a test of the program alone, VASP made r²SCAN+rVV10 single points on the same structures for 1099 steps of smaller fragments without spin. Its barriers differed from our DFT code's by a mean 0.004 eV (0.6% of their mean size), and by at most 0.03."], "outcome": "The top is a saddle that was converged on DFT's forces, with a negative curvature along its mode. DFT relaxations from its two sides gave the structures before and after it. Those could stop at 0.05 eV/Å, so either may be a shelf and no true minimum.", "top_above_the_reactants_eV": {"rev-vdW-DF2": 1.0, "r²SCAN+rVV10": 1.03, "optB88-vdW": 1.0, "RPBE": 1.16, "range": "0.16 eV, 15% of their mean size (0.03 eV without RPBE)"}, "reaction_energy_eV": {"rev-vdW-DF2": 0.2, "r²SCAN+rVV10": 0.14, "optB88-vdW": 0.19, "RPBE": 0.44, "range": "0.30 eV, 124% of their mean size (0.06 eV without RPBE)", "signs": "agree"}, "rates": {"about": "By transition-state theory, at kT/h over the highest in free energy of the top and the two sides, with no tunnelling, diffusion or count of equivalent paths. Where two fragments meet, a constant is per site, and is to be multiplied by both coverages. The adsorbate's atoms vibrate harmonically on a rigid slab, with imaginary modes and those under 50 cm⁻¹ raised to that, which understates the entropy of what is loosely bound.", "°C": [200, 300, 400], "forward": {"rev-vdW-DF2_zero_point_change_to_the_top_eV": -0.2, "rev-vdW-DF2_prefactor_over_the_top_at_300_°C_per_s": "2.2e+12", "log10_rate_constant_per_s": {"rev-vdW-DF2": [3.8, 5.3, 6.4], "r²SCAN+rVV10": [3.5, 5.1, 6.2], "optB88-vdW": [3.8, 5.3, 6.4], "RPBE": [2.1, 3.9, 5.2], "range": [1.7, 1.4, 1.2], "range_without_RPBE": [0.3, 0.2, 0.2]}}, "backward": {"rev-vdW-DF2_zero_point_change_to_the_top_eV": -0.05, "rev-vdW-DF2_prefactor_over_the_top_at_300_°C_per_s": "1.4e+13", "log10_rate_constant_per_s": {"rev-vdW-DF2": [5.1, 6.6, 7.6], "r²SCAN+rVV10": [4.2, 5.8, 6.9], "optB88-vdW": [5.1, 6.5, 7.5], "RPBE": [5.9, 7.2, 8.1], "range": [1.7, 1.4, 1.2], "range_without_RPBE": [0.9, 0.8, 0.7]}}}, "in_rev-vdW-DF2": {"apart": {"Me-amd*": "N to 1 Si (×2)", "CH3NC(CH2)NCH3*": "C to 1 Si; N to 1 Si (×2)", "H*": "H to 1 Si"}, "along_the_path": {"before": {"eV_against_the_top_on_the_structures_mesh": -1.01, "parting_C7–H10_Å": 1.09, "bonded": "N to 1 Si (×2)"}, "top": {"eV_against_the_top_on_the_structures_mesh": 0.0, "parting_C7–H10_Å": 1.6, "bonded": "N to 1 Si (×2); H to 1 Si"}, "after": {"eV_against_the_top_on_the_structures_mesh": -0.33, "parting_C7–H10_Å": 3.04, "bonded": "N to 1 Si (×2); H to 1 Si"}}, "at_the_top": {"bonds_to_the_slab_Å": {"N5–Si(s)": [1.8], "H10–Si(s)": [1.69], "N11–Si(s)": [1.81]}, "own_bonds_Å": {"C1–N5": 1.48, "N5–C6": 1.4, "C6–C7": 1.4, "C6–N11": 1.4, "N11–C12": 1.48}, "bader_charge_e": -1.48, "bader_charges_e": {"C1": 0.32, "N5": -1.38, "C6": 0.79, "C7": -0.07, "N11": -1.37, "C12": 0.31}, "work_function_eV": {"clean": 4.74, "with_it": 3.98}, "largest_move_of_a_slab_atom_Å": 0.27, "wavenumbers_cm-1": "867i 41 81 130 181 218 232 249 278 282 296 393 400 490 578 642 672 828 897 927 962 1012 1074 1084 1088 1091 1145 1164 1267 1348 1409 1411 1423 1424 1447 1455 1491 2905 2909 2973 2974 3008 3008 3072 3148", "structure_Å": "C1 0.00 0.00 2.69; H2 -0.25 1.02 2.37; H3 1.10 -0.08 2.73; H4 -0.41 -0.16 3.70; N5 -0.63 -0.94 1.74; C6 -0.75 -2.26 2.18; C7 0.28 -2.84 2.91; H8 1.05 -2.21 3.36; H9 0.15 -3.81 3.38; H10 1.10 -3.32 1.62; N11 -1.82 -3.05 1.75; C12 -2.26 -4.10 2.69; H13 -2.32 -3.69 3.70; H14 -3.26 -4.43 2.38; H15 -1.61 -4.99 2.69; Si(s) -0.45 -0.41 0.02; Si(s) 1.54 -3.59 0.02; Si(s) -2.21 -3.45 0.03"}}, "run_times": ["a search for a fragment's poses with the learned potential PET-MAD (123 atoms): 999 s on 16 vCPUs (AMD EPYC).", "a search for a step's saddles with the learned potential PET-MAD (123 atoms): 1,216 s on 16 vCPUs (AMD EPYC).", "rev-vdW-DF2 search for a saddle and its ends in our DFT code, with the learned potential PET-MAD choosing the steps, 2 runs (123 atoms): 567 to 832 s each on 16 vCPUs (AMD EPYC).", "rev-vdW-DF2 relaxation of a slab in our DFT code (108 atoms): 33 s on 16 vCPUs (AMD EPYC).", "rev-vdW-DF2 single point on a slab in our DFT code, with a search for lower electronic states, 3 runs (108 to 123 atoms): 26 to 351 s each on 16 vCPUs (AMD EPYC).", "r²SCAN+rVV10 single point on a slab in our DFT code, with a search for lower electronic states, 2 runs (108 to 123 atoms): 128 to 304 s each on 16 vCPUs (AMD EPYC, Intel Xeon).", "optB88-vdW single point on a slab in our DFT code, with a search for lower electronic states, 2 runs (108 to 123 atoms): 47 to 62 s each on 16 vCPUs (AMD EPYC).", "RPBE single point on a slab in our DFT code, with a search for lower electronic states, 2 runs (108 to 123 atoms): 38 to 45 s each on 16 vCPUs (AMD EPYC).", "searches for saddles and their ends with a learned potential, and not DFT (123 atoms): 7 s on one shared H100.", "rev-vdW-DF2 force constants of an adsorbate by finite differences in our DFT code, 3 runs (123 atoms): 515 to 1,543 s each on 16 vCPUs (AMD EPYC, Intel Xeon)."]}